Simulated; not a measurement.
{"material": "amorphous P₀.₇Ga₀.₃O₂.₂ on GaN", "family": "amorphous insulators on GaN and silicon carbide", "design": {"channel": "GaN", "host": "P", "guest": "Ga", "share": 0.3, "nitrogen": 0}, "what": "one cell of amorphous P₀.₇Ga₀.₃O₂.₂", "formula": "Ga11O79P25", "method": "Quenched from the melt with the learned potential PET-MAD, which also gave the vibrations, and relaxed with its cell in r²SCAN (our DFT code). The gap with vibrations is from one snapshot, so its difference from the gap at rest is noisy. A gap is at Γ. It passes over one filled level for every 20 anions, and up to as many empty ones that are spread over fewer than ten atoms. The optical permittivity is from r²SCAN in VASP.", "check_against_measurements": {"summary": "Barriers for holes were compared with 18 photoemission values from three groups, mostly of simple oxides on GaN. A change of insulator within one group's values was 0.63 eV off, against 1.03 eV for predicting no change, but among the metal oxides alone it was hardly better than predicting no change. Barriers for electrons failed the same check (1.6 eV off, no better than no change), and oxynitrides, the interface's own dipole and the other properties are unchecked.", "properties": {"barrier for holes": {"bar": "missed, with an error in a change of 0.63 eV, where 0.5 was allowed and predicting no change gives 1.03", "least_change_taken_as_resolved": "0.65 eV"}}, "failed": {"barrier for electrons": "an error in a change of 1.63 eV, against a bar of 0.50 and 1.60 for predicting no change"}}, "known_limit": "Against 12 measured cases on GaN and SiC, ten of this method's conduction edges were within about 0.8 eV, as often high as low. MgO's was about 3 eV too low, and that of an oxide of Al and Ti 1.5 eV too high. So a change in the barrier for electrons between insulators was no better than predicting none.", "caveats": ["By our own rule, a cell is partly crystallised if its cations' strongest Bragg peak is over half a perfect crystal's. Glassy ones have 0.15 to 0.4 of it, and some lie between.", "The hybrid's gaps of these glasses can miss those of real films by about 2 eV either way. Silica's is 9.9 eV against a measured 8.9 (Afanas'ev and Stesmans, 2000), and MgO's barriers on GaN are 2.3 eV for holes and 0.1 for electrons, against a measured 1.2 and 2.8 (Supardan and colleagues, 2019)."], "quench_ps": 14.1, "partly_crystallised": false, "density_g_cm3": 2.322, "optical_permittivity_zz": 2.04, "gap_ev": {"r2scan": 4.634, "hse06": 5.82, "dielectric_dependent_pbe0": 9.175, "dielectric_dependent_pbe0_with_vibrations": 8.828}, "cations": {"Ga": {"anions_around": 4.455, "median_bond_angstrom": 1.85}, "P": {"anions_around": 4.0, "median_bond_angstrom": 1.546}}, "largest_force_left_ev_angstrom": 0.037, "structure_from_learned_potential": {"lattice_angstrom": [[12.577, 0.0, 0.0], [0.0, 12.577, 0.0], [0.0, 0.0, 12.577]], "sites_fractional": [["O", 0.1609, 0.6516, 0.2652], ["O", 0.2575, 0.3316, 0.213], ["O", 0.3197, 0.438, 0.5807], ["O", 0.3881, 0.2449, 0.5865], ["P", 0.8552, 0.3429, 0.9569], ["P", 0.5353, 0.9319, 0.6516], ["Ga", 0.5025, 0.6605, 0.7662], ["P", 0.3829, 0.7603, 0.645], ["O", 0.9846, 0.562, 0.3206], ["O", 0.3508, 0.6701, 0.3362], ["O", 0.8012, 0.2803, 0.8644], ["P", 0.4576, 0.1439, 0.3515], ["O", 0.8572, 0.1775, 0.5123], ["O", 0.7024, 0.4448, 0.179], ["Ga", 0.8927, 0.1223, 0.6399], ["P", 0.9082, 0.1313, 0.0281], ["Ga", 0.0363, 0.466, 0.8217], ["O", 0.2249, 0.8258, 0.3579], ["O", 0.1059, 0.8952, 0.5457], ["Ga", 0.287, 0.2899, 0.0757], ["O", 0.1607, 0.5051, 0.395], ["P", 0.6584, 0.4781, 0.2911], ["O", 0.378, 0.4415, 0.3272], ["P", 0.5706, 0.4306, 0.7468], ["O", 0.3126, 0.0602, 0.7258], ["O", 0.4986, 0.0983, 0.2403], ["P", 0.0943, 0.5984, 0.36], ["O", 0.5646, 0.1895, 0.4029], ["O", 0.3997, 0.0701, 0.4169], ["O", 0.7541, 0.8557, 0.8402], ["O", 0.6045, 0.3751, 0.3371], ["O", 0.952, 0.3992, 0.9214], ["O", 0.181, 0.1265, 0.86], ["P", 0.6435, 0.8245, 0.8501], ["O", 0.1092, 0.3549, 0.765], ["O", 0.1199, 0.55, 0.9042], ["O", 0.6422, 0.1583, 0.8726], ["O", 0.9132, 0.0747, 0.127], ["O", 0.8872, 0.3587, 0.4296], ["P", 0.4149, 0.0573, 0.8012], ["P", 0.6597, 0.4229, 0.0588], ["P", 0.1975, 0.0967, 0.7439], ["O", 0.2129, 0.4309, 0.0379], ["O", 0.4294, 0.1608, 0.8543], ["O", 0.3842, 0.7602, 0.003], ["O", 0.3202, 0.5317, 0.9029], ["O", 0.5844, 0.8746, 0.9459], ["O", 0.6274, 0.3081, 0.0488], ["P", 0.0068, 0.5827, 0.6254], ["O", 0.3934, 0.9619, 0.8709], ["P", 0.2194, 0.5277, 0.9695], ["P", 0.6611, 0.2622, 0.3705], ["O", 0.6062, 0.9538, 0.5644], ["O", 0.2431, 0.3184, 0.4123], ["O", 0.5707, 0.5601, 0.2818], ["O", 0.4049, 0.2509, 0.3144], ["O", 0.7793, 0.4263, 0.0044], ["O", 0.5285, 0.1204, 0.0459], ["P", 0.4448, 0.0867, 0.1254], ["Ga", 0.4486, 0.893, 0.9885], ["O", 0.4007, 0.6048, 0.131], ["P", 0.3304, 0.6908, 0.0842], ["O", 0.1102, 0.5244, 0.5997], ["P", 0.1347, 0.1154, 0.9816], ["O", 0.945, 0.9863, 0.6291], ["O", 0.4248, 0.9663, 0.1111], ["O", 0.3448, 0.1523, 0.1214], ["O", 0.1637, 0.2226, 0.027], ["P", 0.0595, 0.9971, 0.5866], ["O", 0.993, 0.2058, 0.7105], ["O", 0.6781, 0.4671, 0.727], ["O", 0.0378, 0.7, 0.6458], ["P", 0.0848, 0.276, 0.6762], ["Ga", 0.4248, 0.5634, 0.2712], ["O", 0.4043, 0.3227, 0.9899], ["O", 0.8175, 0.0989, 0.9462], ["Ga", 0.137, 0.7567, 0.5548], ["O", 0.2802, 0.7458, 0.5849], ["O", 0.8833, 0.258, 0.0435], ["O", 0.009, 0.1296, 0.9526], ["O", 0.3749, 0.7435, 0.7668], ["P", 0.3834, 0.3489, 0.6384], ["Ga", 0.3998, 0.4119, 0.8725], ["O", 0.0822, 0.6873, 0.4395], ["Ga", 0.8874, 0.5026, 0.4167], ["P", 0.3136, 0.3378, 0.319], ["P", 0.8295, 0.2971, 0.5197], ["O", 0.8377, 0.3415, 0.627], ["O", 0.1884, 0.1993, 0.6796], ["O", 0.5932, 0.5094, 0.0206], ["O", 0.7501, 0.519, 0.3563], ["Ga", 0.5303, 0.2353, 0.9508], ["O", 0.9189, 0.5723, 0.54], ["O", 0.1246, 0.0079, 0.7084], ["P", 0.7577, 0.1594, 0.8527], ["O", 0.2276, 0.6368, 0.0384], ["O", 0.0798, 0.0953, 0.5278], ["O", 0.5457, 0.3483, 0.8374], ["O", 0.1627, 0.0129, 0.0257], ["O", 0.5021, 0.0383, 0.715], ["Ga", 0.1895, 0.4204, 0.5147], ["O", 0.958, 0.5408, 0.7303], ["O", 0.5727, 0.859, 0.7439], ["O", 0.0867, 0.3212, 0.5663], ["O", 0.342, 0.35, 0.755], ["O", 0.4908, 0.5195, 0.7936], ["O", 0.6132, 0.7046, 0.8457], ["O", 0.7046, 0.2963, 0.4821], ["P", 0.2565, 0.7355, 0.2938], ["O", 0.4215, 0.8804, 0.6222], ["O", 0.4762, 0.6859, 0.6163], ["O", 0.7321, 0.2232, 0.2889], ["O", 0.7911, 0.1173, 0.7473], ["O", 0.5067, 0.3949, 0.6445], ["O", 0.2868, 0.7666, 0.1731]]}, "structure_after_r2scan": {"lattice_angstrom": [[12.52, -0.42, -0.049], [-0.42, 12.871, -0.152], [-0.049, -0.152, 12.464]], "sites_fractional": [["O", 0.1807, 0.6429, 0.2726], ["O", 0.2495, 0.3176, 0.2055], ["O", 0.3215, 0.4382, 0.5862], ["O", 0.3628, 0.2461, 0.603], ["P", 0.8505, 0.3484, 0.9515], ["P", 0.5265, 0.9405, 0.6518], ["Ga", 0.5068, 0.6624, 0.7619], ["P", 0.3811, 0.7554, 0.6487], ["O", 0.0032, 0.5422, 0.317], ["O", 0.3724, 0.668, 0.3438], ["O", 0.7994, 0.2892, 0.8505], ["P", 0.4492, 0.1551, 0.3449], ["O", 0.862, 0.1785, 0.4966], ["O", 0.7041, 0.4441, 0.1755], ["Ga", 0.8855, 0.1197, 0.6245], ["P", 0.8856, 0.139, 0.0174], ["Ga", 0.0425, 0.4632, 0.8242], ["O", 0.2471, 0.8124, 0.3768], ["O", 0.0798, 0.8792, 0.5507], ["Ga", 0.2897, 0.2915, 0.0664], ["O", 0.1779, 0.5111, 0.4109], ["P", 0.6661, 0.4786, 0.2899], ["O", 0.3751, 0.4431, 0.3086], ["P", 0.5781, 0.4317, 0.7406], ["O", 0.2887, 0.0366, 0.7403], ["O", 0.4933, 0.1158, 0.2324], ["P", 0.1088, 0.5902, 0.3649], ["O", 0.558, 0.2001, 0.4021], ["O", 0.3875, 0.0794, 0.4059], ["O", 0.7574, 0.8831, 0.8313], ["O", 0.6093, 0.3792, 0.3403], ["O", 0.954, 0.405, 0.9291], ["O", 0.1594, 0.0615, 0.8895], ["P", 0.647, 0.845, 0.8458], ["O", 0.1026, 0.3462, 0.7796], ["O", 0.1429, 0.5453, 0.8985], ["O", 0.6316, 0.1687, 0.8547], ["O", 0.8706, 0.0793, 0.1123], ["O", 0.898, 0.3561, 0.4184], ["P", 0.4016, 0.0545, 0.8015], ["P", 0.6584, 0.4202, 0.0549], ["P", 0.1763, 0.0719, 0.7681], ["O", 0.2289, 0.4345, 0.0375], ["O", 0.4134, 0.161, 0.8495], ["O", 0.3963, 0.7676, 0.0105], ["O", 0.3456, 0.5411, 0.9131], ["O", 0.5939, 0.8857, 0.9493], ["O", 0.6263, 0.3061, 0.0439], ["P", 0.0076, 0.5676, 0.6305], ["O", 0.3987, 0.9631, 0.8748], ["P", 0.2384, 0.5294, 0.9709], ["P", 0.6599, 0.2684, 0.3671], ["O", 0.5969, 0.9646, 0.5636], ["O", 0.2382, 0.3235, 0.4055], ["O", 0.5825, 0.5576, 0.2831], ["O", 0.4014, 0.2598, 0.3132], ["O", 0.7758, 0.4295, 0.9962], ["O", 0.5241, 0.1226, 0.0342], ["P", 0.4395, 0.094, 0.1166], ["Ga", 0.4586, 0.901, 0.9909], ["O", 0.42, 0.6162, 0.1332], ["P", 0.3466, 0.6954, 0.0914], ["O", 0.0987, 0.4985, 0.6042], ["P", 0.1168, 0.1218, 0.9983], ["O", 0.9292, 0.9878, 0.6051], ["O", 0.4182, 0.9745, 0.1088], ["O", 0.3418, 0.1548, 0.1082], ["O", 0.1725, 0.2292, 0.9928], ["P", 0.0505, 0.987, 0.5838], ["O", 0.9872, 0.1931, 0.7097], ["O", 0.6887, 0.4579, 0.7132], ["O", 0.0514, 0.6808, 0.6515], ["P", 0.0887, 0.2614, 0.6936], ["Ga", 0.4369, 0.5653, 0.2702], ["O", 0.412, 0.3264, 0.9893], ["O", 0.8072, 0.1093, 0.9192], ["Ga", 0.1347, 0.7543, 0.555], ["O", 0.2746, 0.7359, 0.5933], ["O", 0.8651, 0.2625, 0.0362], ["O", 0.9963, 0.1432, 0.9571], ["O", 0.3801, 0.7387, 0.7712], ["P", 0.3758, 0.3521, 0.648], ["Ga", 0.419, 0.4242, 0.8822], ["O", 0.0824, 0.6796, 0.4384], ["Ga", 0.8976, 0.4972, 0.4128], ["P", 0.3086, 0.3387, 0.3107], ["P", 0.8415, 0.2952, 0.5099], ["O", 0.8583, 0.338, 0.619], ["O", 0.1794, 0.1848, 0.7335], ["O", 0.589, 0.4998, 0.0203], ["O", 0.7638, 0.5195, 0.352], ["Ga", 0.5244, 0.237, 0.9416], ["O", 0.9189, 0.5618, 0.5432], ["O", 0.0955, 0.9941, 0.7151], ["P", 0.7473, 0.1711, 0.8314], ["O", 0.2423, 0.6358, 0.045], ["O", 0.1002, 0.0779, 0.5319], ["O", 0.5509, 0.3568, 0.8361], ["O", 0.1199, 0.0527, 0.0874], ["O", 0.4813, 0.0428, 0.7069], ["Ga", 0.1906, 0.4117, 0.5203], ["O", 0.9582, 0.5321, 0.7383], ["O", 0.5683, 0.8827, 0.7494], ["O", 0.1142, 0.2948, 0.5824], ["O", 0.3428, 0.3661, 0.7667], ["O", 0.5121, 0.5255, 0.7897], ["O", 0.6187, 0.7259, 0.8345], ["O", 0.7136, 0.2964, 0.4785], ["P", 0.2776, 0.7283, 0.3063], ["O", 0.4163, 0.8745, 0.624], ["O", 0.4729, 0.6882, 0.614], ["O", 0.7229, 0.231, 0.2793], ["O", 0.7736, 0.1309, 0.7224], ["O", 0.504, 0.3917, 0.6432], ["O", 0.3058, 0.7649, 0.1862]]}, "run_times": ["r²SCAN and HSE06 on the channel's crystal in our DFT code (4 atoms): 11 s on 16 vCPUs (Intel Xeon).", "melt, quench and vibrations of the glass with PET-MAD, 6 runs (115 atoms): 1,329 to 2,860 s each on 4 vCPUs (AMD EPYC, Intel Xeon).", "r²SCAN relaxation of the glass in our DFT code, 6 runs (115 atoms): 290 to 589 s each on 16 vCPUs (Intel Xeon).", "levels of the glass in our DFT code, once with HSE06 and twice with dielectric-dependent PBE0, 6 runs (115 atoms): 398 to 894 s each on 16 vCPUs (Intel Xeon).", "melt and quench of the insulator on the channel with PET-MAD, 10 runs (292 atoms): 1,514 to 2,509 s each on 16 vCPUs (AMD EPYC).", "r²SCAN relaxation of the stack in our DFT code, 10 runs (382 atoms): 618 to 1,331 s each on 16 vCPUs (Intel Xeon)."]}